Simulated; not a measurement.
{"formula": "CuCoF7", "space_group": "Imma", "property": "orbital make-up of the electronic states", "method": {"name": "r²SCAN+U (U = 2.3 eV on Co), with Löwdin's projections of the states", "program": "our DFT code", "known_error": "In our tests on eleven compounds of Cr to Ni, VASP's U, which acts on other orbitals than our DFT code's, gave the d states 1 to 9 points more of the valence edge, in one made the lowest empty state another band's, and moved the d states' centre up by up to 0.4 eV and the anion's p down by up to 0.6 in the five where those were compared, while another choice of orbitals often changes a share by 10 to 60% of itself."}, "notes": ["Our DFT code projects the states on free atoms' orbitals, made orthogonal by Löwdin's method, and our own script averages over energy, so counts and shares are approximate.", "A shell's centre is the mean energy of the middle 80% of its filled states, over all its element's atoms, and its marks are the means around their 10% and 90% points. Its count includes its share of the bonds, so a formally empty shell has one too.", "What a shell has below the lowest energy that is counted, as in the 2s bands of N, O and F, is left out, so its count can be short.", "Energies are from the valence-band top, and states are counted down to −12 eV. A shell may have gaps between its marks, so its centre is a mean and needn't be a level. Weight in a distant band can pull a mark far out, and the centre too.", "The U lowers the filled states of the shell that it acts on and raises the empty ones, so these figures depend on its size.", "The shares of the highest filled and the lowest empty state are means over any states that are degenerate with them. Those within 0.3 eV can differ, since a flatter band nearby can outweigh that state.", "The rest of the states lies in shells that aren't named, such as most elements' outer s, or in no orbital, as between the atoms. Most metals' empty p shells aren't projected on, so their neighbours' counts and shares take in part of that weight.", "The remaining notes are on the crystal's structure and ground state.", "r²SCAN+U can choose the wrong magnetic order, or give one to a crystal that really has none."], "caution": "The crystal's structure or ground state is in some doubt; see the notes after the results.", "structure": {"cell": {"a": 7.092, "b": 10.502, "c": 6.212}, "sites": [["Cu", "4c", 0.25, 0.25, 0.25], ["Co", "4a", 0, 0, 0], ["F", "4e", 0, 0.25, 0.3501], ["F", "8h", 0, 0.0356, 0.7363], ["F", "16j", 0.1943, 0.1245, 0.0434]], "relaxed_in": "r²SCAN+U (U = 2.3 eV on Co)", "starting_structure": "a guess, made by putting other elements into another crystal's structure, and relaxing or resizing it with learned potentials"}, "values": {"filled_shells": {"Cu 3d": {"electrons_per_atom": 8.7, "centre_eV": -3.34, "lower_mark_eV": -5.6, "upper_mark_eV": -0.9}, "Co 3d": {"electrons_per_atom": 6.6, "centre_eV": -4.57, "lower_mark_eV": -6.6, "upper_mark_eV": -1.0}, "F 2p": {"electrons_per_atom": 5.5, "centre_eV": -2.32, "lower_mark_eV": -5.0, "upper_mark_eV": -0.7}}, "shares_within_0.3_eV_of_the_valence_band_top_percent": {"F 2p": 70, "Co 3d": 17, "Cu 3d": 12, "the rest": 1}, "shares_within_0.3_eV_of_the_conduction_band_bottom_percent": {"F 2p": 54, "Co 3d": 32, "Cu 3d": 10, "the rest": 3}, "shares_of_the_highest_filled_state_percent": {"F 2p": 69, "Co 3d": 19, "Cu 3d": 11, "the rest": 2}, "shares_of_the_lowest_empty_state_percent": {"F 2p": 53, "Co 3d": 32, "Cu 3d": 13, "the rest": 3}}, "ground_state": {"method": "r²SCAN+U", "program": "our DFT code", "energy_above_hull_meV_per_atom": 21, "magnetic_order": "antiferromagnetic"}, "notes_on_the_results": {"notes": ["The remaining notes are on the crystal's structure and ground state.", "In its magnetic order, a distortion strains the crystal by up to 0.7% and shifts atoms by up to 0.02 Å, which is averaged out in the structure that is given.", "The electrons with a U may settle in several states, and this is the lowest that a search found in this cell.", "The crystal has moments on Cu, which has no U, and in our tests on such compounds the gap in r²SCAN+U was typically a third of HSE06's."]}, "run_times": {"this_property": ["Our DFT code, r²SCAN+U single point with density of states (18 atoms, 5×5×5 k-mesh, 1,210-point k-mesh for the density of states, spin-polarised): 3.1 min on 16 vCPUs (AMD EPYC)."]}}